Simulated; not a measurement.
{"series": "H, at the dangling bond that H125 leaves in a stack of SiO₂ on Si(110), and in stacks of the same bonding, by the channel's share of Ge", "what_changes": "the channel's share of Ge", "about": "These values are gathered from the members' own records, and the series may have further members that aren't given here. A pair of members is compared in the methods that have both. The methods disagree on it if two put it in opposite orders, each by more than any stated margin, and it's otherwise too close to tell if one is within that margin. Signs are counted likewise. A percentage is null where the mean size is within the margin. Agreement between methods doesn't show that they're right.", "quantities": [{"quantity": "the binding energy against the free atoms or radicals, in eV, with the Fermi level at mid-gap in the material that each member names", "methods_and_checks": [{"for": ["0%: a dangling bond on Si, backed by three Si (a centre of the Pb family), with Si"], "about": "Plane-wave PAW DFT, with waves that fade out about a cutoff of 510 eV and end at 561, the one k-point (¼, ¼, ¼) and 0.01 eV of Gaussian smearing. The meta-GGA r²SCAN and the screened hybrid HSE06 each relaxed all the atoms, at a fixed lattice. The learned potential PET-MAD proposed the forms. Each defect is in its lowest held charge, and a group such as OH is whole unless a note says otherwise. A layer's band edges are calculated apart, in the same functional on a k-mesh, and lined up by the potential at its inner atoms. They are the bulk material's, and lack a thin layer's confinement, though a monolayer's are those of the lone sheet. A crystal's have r²SCAN's shift from spin–orbit coupling, which nothing else has, and a glass's lie in the tails of its bands. Against 10 measured activation energies of H₂'s reaction with dangling bonds and of the H's loss, with zero-point terms, HSE06 was 0.35 eV off on average (16% of their size). That missed our marks, but beat predicting no change between like cases. The others' mean misses were: HISS 0.36 eV (17%), r²SCAN 0.39 eV (18%). At the Si and Ge of a channel, its barriers counted from H₂ in the gas were on average 0.33 eV too low (21%), and its energies to free an H atom 0.48 eV too high (18%). Some of the measured barriers count from H₂ dissolved in the oxide, which could move that first error by 0.1 eV (6%) either way. Those are all in Si, SiGe, SiC or SiO₂, and no other material's, passivant's or step's energy was checked. r²SCAN's anharmonic X–H stretches were on average 2.6% from 12 measured ones, some of them on free surfaces. That failed our check, as it did no better between like cases than predicting no change. Against 10 measured levels of dangling bonds at Si and SiC under SiO₂, HSE06 was 0.58 eV off on average (28% of the gap). That failed our check, as it did no better between like cases than predicting no change. On Si its +1/0 levels were on average 0.31 eV too low (28%), and its 0/−1 levels 0.13 eV too high (12%). On SiC those of a C adatom over a second-layer C, which may not be the measured centre, were 2.01 eV too high (62%). Against 46 measured levels of main-group defects in bulk crystals, placed in the middle of such stacks' channels, HSE06 gave a value for 43, and was 0.13 eV off on average (7% of the gap). That missed our marks, but beat predicting no change between like cases. Against 24 measured levels of transition metals placed likewise, HSE06 was 0.18 eV off on average (13% of the gap). That passed our check. Against 9 measured levels in insulators, which are less surely assigned, HSE06 gave a value for 7, and was 0.54 eV off on average (8% of the insulator's calculated gap), mostly too low. That missed our marks, but beat predicting no change between like cases. Against 36 measured valence offsets at insulators, HSE06 was 0.73 eV off on average (36% of their size), mostly too low. That missed our marks, but beat predicting no change between like cases. HSE06's isotropic hyperfine couplings were a median of 22% from 9 measured ones. That missed our marks, but beat predicting no change between like cases. For SiO₂ on Si(110), the HSE06 barrier for holes from Si into amorphous SiO₂, as a mean over its interfaces, is 0.91 eV (20%) under the median of 4 laboratories' measurements. For SiO₂ on Si(110), the HSE06 barrier for electrons from the valence edge of Si into amorphous SiO₂, as a mean over its interfaces, is 0.33 eV (8%) under the median of 2 laboratories' measurements."}, {"for": ["25%: a dangling bond on Si, backed by two Si and one Ge, with Si₀.₇₅Ge₀.₂₅"], "about": "Plane-wave PAW DFT, with waves that fade out about a cutoff of 510 eV and end at 561, the one k-point (¼, ¼, ¼) and 0.01 eV of Gaussian smearing. The meta-GGA r²SCAN and the screened hybrid HSE06 each relaxed all the atoms, at a fixed lattice. The learned potential PET-MAD proposed the forms. Each defect is in its lowest held charge, and a group such as OH is whole unless a note says otherwise. A layer's band edges are calculated apart, in the same functional on a k-mesh, and lined up by the potential at its inner atoms. They are the bulk material's, and lack a thin layer's confinement, though a monolayer's are those of the lone sheet. A crystal's have r²SCAN's shift from spin–orbit coupling, which nothing else has, and a glass's lie in the tails of its bands. Against 10 measured activation energies of H₂'s reaction with dangling bonds and of the H's loss, with zero-point terms, HSE06 was 0.35 eV off on average (16% of their size). That missed our marks, but beat predicting no change between like cases. The others' mean misses were: HISS 0.36 eV (17%), r²SCAN 0.39 eV (18%). At the Si and Ge of a channel, its barriers counted from H₂ in the gas were on average 0.33 eV too low (21%), and its energies to free an H atom 0.48 eV too high (18%). Some of the measured barriers count from H₂ dissolved in the oxide, which could move that first error by 0.1 eV (6%) either way. Those are all in Si, SiGe, SiC or SiO₂, and no other material's, passivant's or step's energy was checked. r²SCAN's anharmonic X–H stretches were on average 2.6% from 12 measured ones, some of them on free surfaces. That failed our check, as it did no better between like cases than predicting no change. Against 10 measured levels of dangling bonds at Si and SiC under SiO₂, HSE06 was 0.58 eV off on average (28% of the gap). That failed our check, as it did no better between like cases than predicting no change. On Si its +1/0 levels were on average 0.31 eV too low (28%), and its 0/−1 levels 0.13 eV too high (12%). On SiC those of a C adatom over a second-layer C, which may not be the measured centre, were 2.01 eV too high (62%). Against 46 measured levels of main-group defects in bulk crystals, placed in the middle of such stacks' channels, HSE06 gave a value for 43, and was 0.13 eV off on average (7% of the gap). That missed our marks, but beat predicting no change between like cases. Against 24 measured levels of transition metals placed likewise, HSE06 was 0.18 eV off on average (13% of the gap). That passed our check. Against 9 measured levels in insulators, which are less surely assigned, HSE06 gave a value for 7, and was 0.54 eV off on average (8% of the insulator's calculated gap), mostly too low. That missed our marks, but beat predicting no change between like cases. Against 36 measured valence offsets at insulators, HSE06 was 0.73 eV off on average (36% of their size), mostly too low. That missed our marks, but beat predicting no change between like cases. HSE06's isotropic hyperfine couplings were a median of 22% from 9 measured ones. That missed our marks, but beat predicting no change between like cases."}], "members": [{"member": "0%: a dangling bond on Si, backed by three Si (a centre of the Pb family), with Si", "HSE06": 3.3, "HISS": 3.37, "r²SCAN": 3.33}, {"member": "25%: a dangling bond on Si, backed by two Si and one Ge, with Si₀.₇₅Ge₀.₂₅", "HSE06": 3.31, "HISS": 3.39, "r²SCAN": 3.34}], "agreement": {"margin": 0.05, "all methods": {"on_each_member's_sign": {"agree": 2, "disagree": 0}, "on_each_pair's_order": {"agree": 0, "disagree": 0, "too_close_to_tell": 1}}, "HISS against HSE06": {"on_each_member's_sign": {"agree": 2, "disagree": 0}, "on_each_pair's_order": {"agree": 0, "disagree": 0, "too_close_to_tell": 1}, "mean_difference": 0.075, "mean_absolute_difference_as_percent_of_the_mean_size": 2.3, "mean_absolute_difference_in_changes_between_members_as_percent_of_their_mean_size": null}, "r²SCAN against HSE06": {"on_each_member's_sign": {"agree": 2, "disagree": 0}, "on_each_pair's_order": {"agree": 0, "disagree": 0, "too_close_to_tell": 1}, "mean_difference": 0.03, "mean_absolute_difference_as_percent_of_the_mean_size": 0.9, "mean_absolute_difference_in_changes_between_members_as_percent_of_their_mean_size": null}}}, {"quantity": "the energy that passivation takes up, in eV, with atoms exchanged with their elements and the Fermi level at mid-gap in the material that each member names", "methods_and_checks": [{"for": ["0%: a dangling bond on Si, backed by three Si (a centre of the Pb family), with Si"], "about": "Plane-wave PAW DFT, with waves that fade out about a cutoff of 510 eV and end at 561, the one k-point (¼, ¼, ¼) and 0.01 eV of Gaussian smearing. The meta-GGA r²SCAN and the screened hybrid HSE06 each relaxed all the atoms, at a fixed lattice. The learned potential PET-MAD proposed the forms. Each defect is in its lowest held charge, and a group such as OH is whole unless a note says otherwise. A layer's band edges are calculated apart, in the same functional on a k-mesh, and lined up by the potential at its inner atoms. They are the bulk material's, and lack a thin layer's confinement, though a monolayer's are those of the lone sheet. A crystal's have r²SCAN's shift from spin–orbit coupling, which nothing else has, and a glass's lie in the tails of its bands. Against 10 measured activation energies of H₂'s reaction with dangling bonds and of the H's loss, with zero-point terms, HSE06 was 0.35 eV off on average (16% of their size). That missed our marks, but beat predicting no change between like cases. The others' mean misses were: HISS 0.36 eV (17%), r²SCAN 0.39 eV (18%). At the Si and Ge of a channel, its barriers counted from H₂ in the gas were on average 0.33 eV too low (21%), and its energies to free an H atom 0.48 eV too high (18%). Some of the measured barriers count from H₂ dissolved in the oxide, which could move that first error by 0.1 eV (6%) either way. Those are all in Si, SiGe, SiC or SiO₂, and no other material's, passivant's or step's energy was checked. r²SCAN's anharmonic X–H stretches were on average 2.6% from 12 measured ones, some of them on free surfaces. That failed our check, as it did no better between like cases than predicting no change. Against 10 measured levels of dangling bonds at Si and SiC under SiO₂, HSE06 was 0.58 eV off on average (28% of the gap). That failed our check, as it did no better between like cases than predicting no change. On Si its +1/0 levels were on average 0.31 eV too low (28%), and its 0/−1 levels 0.13 eV too high (12%). On SiC those of a C adatom over a second-layer C, which may not be the measured centre, were 2.01 eV too high (62%). Against 46 measured levels of main-group defects in bulk crystals, placed in the middle of such stacks' channels, HSE06 gave a value for 43, and was 0.13 eV off on average (7% of the gap). That missed our marks, but beat predicting no change between like cases. Against 24 measured levels of transition metals placed likewise, HSE06 was 0.18 eV off on average (13% of the gap). That passed our check. Against 9 measured levels in insulators, which are less surely assigned, HSE06 gave a value for 7, and was 0.54 eV off on average (8% of the insulator's calculated gap), mostly too low. That missed our marks, but beat predicting no change between like cases. Against 36 measured valence offsets at insulators, HSE06 was 0.73 eV off on average (36% of their size), mostly too low. That missed our marks, but beat predicting no change between like cases. HSE06's isotropic hyperfine couplings were a median of 22% from 9 measured ones. That missed our marks, but beat predicting no change between like cases. For SiO₂ on Si(110), the HSE06 barrier for holes from Si into amorphous SiO₂, as a mean over its interfaces, is 0.91 eV (20%) under the median of 4 laboratories' measurements. For SiO₂ on Si(110), the HSE06 barrier for electrons from the valence edge of Si into amorphous SiO₂, as a mean over its interfaces, is 0.33 eV (8%) under the median of 2 laboratories' measurements."}, {"for": ["25%: a dangling bond on Si, backed by two Si and one Ge, with Si₀.₇₅Ge₀.₂₅"], "about": "Plane-wave PAW DFT, with waves that fade out about a cutoff of 510 eV and end at 561, the one k-point (¼, ¼, ¼) and 0.01 eV of Gaussian smearing. The meta-GGA r²SCAN and the screened hybrid HSE06 each relaxed all the atoms, at a fixed lattice. The learned potential PET-MAD proposed the forms. Each defect is in its lowest held charge, and a group such as OH is whole unless a note says otherwise. A layer's band edges are calculated apart, in the same functional on a k-mesh, and lined up by the potential at its inner atoms. They are the bulk material's, and lack a thin layer's confinement, though a monolayer's are those of the lone sheet. A crystal's have r²SCAN's shift from spin–orbit coupling, which nothing else has, and a glass's lie in the tails of its bands. Against 10 measured activation energies of H₂'s reaction with dangling bonds and of the H's loss, with zero-point terms, HSE06 was 0.35 eV off on average (16% of their size). That missed our marks, but beat predicting no change between like cases. The others' mean misses were: HISS 0.36 eV (17%), r²SCAN 0.39 eV (18%). At the Si and Ge of a channel, its barriers counted from H₂ in the gas were on average 0.33 eV too low (21%), and its energies to free an H atom 0.48 eV too high (18%). Some of the measured barriers count from H₂ dissolved in the oxide, which could move that first error by 0.1 eV (6%) either way. Those are all in Si, SiGe, SiC or SiO₂, and no other material's, passivant's or step's energy was checked. r²SCAN's anharmonic X–H stretches were on average 2.6% from 12 measured ones, some of them on free surfaces. That failed our check, as it did no better between like cases than predicting no change. Against 10 measured levels of dangling bonds at Si and SiC under SiO₂, HSE06 was 0.58 eV off on average (28% of the gap). That failed our check, as it did no better between like cases than predicting no change. On Si its +1/0 levels were on average 0.31 eV too low (28%), and its 0/−1 levels 0.13 eV too high (12%). On SiC those of a C adatom over a second-layer C, which may not be the measured centre, were 2.01 eV too high (62%). Against 46 measured levels of main-group defects in bulk crystals, placed in the middle of such stacks' channels, HSE06 gave a value for 43, and was 0.13 eV off on average (7% of the gap). That missed our marks, but beat predicting no change between like cases. Against 24 measured levels of transition metals placed likewise, HSE06 was 0.18 eV off on average (13% of the gap). That passed our check. Against 9 measured levels in insulators, which are less surely assigned, HSE06 gave a value for 7, and was 0.54 eV off on average (8% of the insulator's calculated gap), mostly too low. That missed our marks, but beat predicting no change between like cases. Against 36 measured valence offsets at insulators, HSE06 was 0.73 eV off on average (36% of their size), mostly too low. That missed our marks, but beat predicting no change between like cases. HSE06's isotropic hyperfine couplings were a median of 22% from 9 measured ones. That missed our marks, but beat predicting no change between like cases."}], "members": [{"member": "0%: a dangling bond on Si, backed by three Si (a centre of the Pb family), with Si", "HSE06": -1.03, "HISS": -1.11, "r²SCAN": -0.99}, {"member": "25%: a dangling bond on Si, backed by two Si and one Ge, with Si₀.₇₅Ge₀.₂₅", "HSE06": -1.05, "HISS": -1.12, "r²SCAN": -1.0}], "agreement": {"margin": 0.05, "all methods": {"on_each_member's_sign": {"agree": 2, "disagree": 0}, "on_each_pair's_order": {"agree": 0, "disagree": 0, "too_close_to_tell": 1}}, "HISS against HSE06": {"on_each_member's_sign": {"agree": 2, "disagree": 0}, "on_each_pair's_order": {"agree": 0, "disagree": 0, "too_close_to_tell": 1}, "mean_difference": -0.075, "mean_absolute_difference_as_percent_of_the_mean_size": 7.2, "mean_absolute_difference_in_changes_between_members_as_percent_of_their_mean_size": null}, "r²SCAN against HSE06": {"on_each_member's_sign": {"agree": 2, "disagree": 0}, "on_each_pair's_order": {"agree": 0, "disagree": 0, "too_close_to_tell": 1}, "mean_difference": 0.045, "mean_absolute_difference_as_percent_of_the_mean_size": 4.3, "mean_absolute_difference_in_changes_between_members_as_percent_of_their_mean_size": null}}}]}